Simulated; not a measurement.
{"formula": "Na4GeS4", "space_group": "P-42_1c", "property": "refractive index and optical absorption", "method": {"name": "r²SCAN by independent particles, moved to HSE06's gap, without excitons, local fields, phonons or spin–orbit coupling", "program": "dft", "known_error": "In our tests on 54 crystals with direct gaps over 1.2 eV, it missed the refractive index measured below the gap by 3% on average, while Abbe numbers were about a quarter too high, and absorption near the edge was often only half the measured."}, "notes": ["The onsets share the error of HSE06's gap. In our tests on 150 semiconductors to which it gave 1 to 4 eV, HSE06 missed the measured gap by 0.3 eV on average, and was up to about 1 eV too narrow in ionic ones.", "The remaining notes are on the crystal's structure and ground state.", "The gap in r²SCAN is typically 20 to 30% too narrow, by our tests."], "values": {"refractive_index_at_long_wavelengths": 1.98, "electronic_permittivity": 3.9, "refractive_index_at_589_nm": 2.05, "refractive_index_at_589_nm_by_polarisation": {"across c": 2.05, "along c": 2.04}, "birefringence_at_long_wavelengths": 0.01, "birefringence_at_589_nm": 0.01, "abbe_number": 19, "onset_of_direct_absorption_at_1_per_μm_eV": 3.91, "onset_above_band_gap_eV": 0.36, "onset_of_direct_absorption_at_10_per_μm_eV": 4.32, "direct_absorption_at_589_nm_per_μm": 0, "efficiency_of_an_ideal_solar_cell_0.5_μm_thick_by_direct_absorption_percent": 0.4}, "structure": {"cell": {"a": 7.698, "c": 6.86}, "sites": [["Na", "8e", 0.0919, 0.301, 0.4707], ["Ge", "2a", 0, 0, 0], ["S", "8e", 0.0879, 0.7754, 0.8194]], "relaxed_in": "r²SCAN", "starting_structure": "a guess, made by putting other elements into another crystal's structure, and relaxing or resizing it with learned potentials"}, "ground_state": {"method": "r²SCAN", "program": "dft", "energy_above_hull_meV_per_atom": 0, "magnetic_order": "none"}, "notes_on_the_results": {"notes": ["Every transition is moved up by 0.62 eV, which makes the least direct gap 3.55 eV, as in HSE06. That is also its band gap.", "The transition across r²SCAN's least direct gap, at Γ, is weak: its Kane energy 2|p|²/m is 0.01 eV, as a mean over polarisations (0.02 across c and 0.00 along c). That is summed over the 2 transitions within about 0.03 eV of the lowest. The first transition at that point whose mean Kane energy is 1 eV or more lies 0.49 eV higher.", "Direct absorption that is under 1 per μm, but can still matter in a thick piece, begins at the least direct gap of 3.55 eV.", "Some polarisation reaches 1 per μm at 3.79 eV, and at 4.02 eV all of them do, a spread of 0.23 eV. By axis, it is first reached at 3.79 eV across c and 4.02 eV along c.", "Up to 11 eV, the mean ε₂, smoothed by 0.1 eV, has peaks of 2.9 at 4.7 eV, 7.2 at 7.4 eV and 5.8 at 9.0 eV."]}, "run_times": {"this_property": ["HSE06 single point with band energies (18 atoms, 36 k-points, bands at 3 k-points): 41 s on 16 vCPUs (Intel Xeon).", "r²SCAN single point with independent-particle optics (18 atoms, 48 k-points, 12-point k-mesh for the optics, 150 bands, k·p interpolation between the k-points): 2.1 min on 4 vCPUs (Intel Xeon).", "r²SCAN single point with independent-particle optics (18 atoms, 48 k-points, 1 k-point for the optics, 35 empty bands): 47 s on 4 vCPUs (Intel Xeon).", "Together these used 23 vCPU-minutes."]}}